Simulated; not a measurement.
{"formula": "CsRbHfF6", "space_group": "P-31c", "property": "electric field gradients and quadrupole couplings", "method": {"name": "r²SCAN", "program": "dft", "known_error": "In our tests on 74 crystals, 83 quadrupole couplings of various elements lay typically 10% from the measured ones, and within 25% four times in five, though small ones can be far off."}, "notes": ["The gradients are for atoms at rest. Vzz is the tensor's principal value of largest size. A coupling is the size of eQVzz/h, for the isotope's tabulated quadrupole moment Q (Stone, IAEA, INDC(NDS)-0833, 2021).", "Spin–orbit coupling is left out, which can move the gradients at and beside Hf. In our tests it moved some heavy elements' by next to nothing, and Bi's in Bi₂Se₃ by over half.", "The remaining notes are on the crystal's structure and ground state.", "The gap of a halide in r²SCAN is typically 25 to 35% too narrow, by our tests."], "values": {"sites": {"Cs": {"Vzz_1e21_V_per_m2": 6.37, "asymmetry": 0.0, "isotope": "133Cs", "quadrupole_coupling_size_MHz": 0.528, "highest_NQR_line_MHz": 0.113}, "Rb": {"Vzz_1e21_V_per_m2": 4.23, "asymmetry": 0.0, "Vzz_axis": "along c", "isotope": "87Rb", "quadrupole_coupling_size_MHz": 13.7, "highest_NQR_line_MHz": 6.83}, "Hf": {"Vzz_1e21_V_per_m2": 7.27, "asymmetry": 0.0, "isotope": "177Hf", "quadrupole_coupling_size_MHz": 593, "highest_NQR_line_MHz": 127}, "F": {"Vzz_1e21_V_per_m2": 2.65, "asymmetry": 0.09}}}, "structure": {"cell": {"a": 6.755, "c": 10.501}, "sites": [["Cs", "2b", 0, 0, 0], ["Rb", "2c", "1/3", "2/3", 0.25], ["Hf", "2d", "2/3", "1/3", 0.25], ["F", "12i", 0.0852, 0.4222, 0.6432]], "relaxed_in": "r²SCAN", "starting_structure": "a calculated one from the Alexandria database"}, "ground_state": {"method": "r²SCAN", "program": "dft", "energy_above_hull_meV_per_atom": 41, "magnetic_order": "none"}, "run_times": {"this_property": ["r²SCAN single point with electric field gradients (18 atoms, 144 k-points): 28 s on 4 vCPUs (Intel Xeon)."]}}